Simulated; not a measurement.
{"film": "TiSi2", "face": "C49-TiSi₂(021)", "precursor": "Ti(N(CH3)2)2Cl2", "co_reactants": ["SiH2Cl2"], "about": "A calculated cycle of thermal atomic layer deposition (ALD), in growth on one face of the film itself, so it says nothing of nucleation on another material. Its values are calculated, and use a measurement only where they say so. The precursor and the process may never have been tried, and volatility wasn't calculated. * marks an adsorbed species, (g) a gas and (s) a solid. Formulas show which atoms are joined, and no multiple bonds.", "caveat": "In rev-vdW-DF2's tests of this slab with Cl, CO and an adatom, a finer k-mesh than the energies' moved an energy of adsorption by up to 0.010 eV (0.7%), a wider cell (where the site was the same) by 0.01 eV (0.8%), and more held layers by 0.04 eV (3.3%), where the percentages are of those energies' mean size. By rev-vdW-DF2's static energies this ending would take up more Si even at the film's Si-poor limit, so a lone fragment here binds to a face that would probably be partly covered. The solid TiSi2 of a cycle's reactions is the usual form, against which this one's static energy is -0.015 eV an atom in rev-vdW-DF2. The film is taken to be this form of the crystal, though it may grow in another, or be amorphous.", "series": ["Thermal ALD on C49-TiSi₂(021) with SiH2Cl2, in which the metal's precursor changes", "Thermal ALD on C49-TiSi₂(021) from Ti(N(CH3)2)2Cl2, in which the co-reactant changes", "Thermal ALD from Ti(N(CH3)2)2Cl2 and SiH2Cl2, in which the film or its face changes"], "conditions": "Ti(N(CH3)2)2Cl2 at 10 Pa for 2 s, then SiH2Cl2 at 100 Pa for 10 s, each followed by 5 s in vacuum.", "method": {"slab": "The slab was cut from the crystal at rev-vdW-DF2's lattice (a = 3.537, b = 13.585, c = 3.572 Å), and is 8.6 Å thick, with its lowest 56% of atoms held and Si outermost. In rev-vdW-DF2 it had the lowest surface energy, by only 0.1%, of 34 endings of 9 low-index faces that aren't polar, each in its smallest cell, at chemical potentials midway between those of the film's equilibria with its two neighbouring solids.", "dft": "Plane-wave PAW DFT in our DFT code. Each adsorbed fragment and each step was calculated alone on a slab about 11 to 14 Å wide. Learned potentials proposed poses and paths, and rev-vdW-DF2 gave the structures and the adsorbates' harmonic vibrations. r²SCAN+rVV10, optB88-vdW and RPBE are single points on those. optB88-vdW is close kin to rev-vdW-DF2, so their agreement shows little. RPBE has no dispersion, and can leave a molecule unbound on those structures, which acts as a false barrier to its landing, so its kinetics means little for bulky precursors.", "network": "The steps were listed by rule: the loss of each ligand, the scissions of small fragments, chosen transfers of H and of ligands, and the ways to volatile products. A step outside that list may be faster. A metal complex or silane that any of our cycles doses is taken only in the pose in which it lands, even where a step makes it on the face. Some have a form that is lower by 0.2 to about 2 eV, so such a step can be far too slow. A larger ligand breaks down only by the one or two routes that a rough search with the learned potential PET-MAD found easiest, and takes H in one order. That choice matters: for one Ru precursor, adding other cycles' carbon fragments cut the growth 7 to 600 times, and the precursor's own deposition thousands of times.", "rates": "Harmonic transition-state theory, on the adsorbates' own modes less a saddle's lowest, with those under 50 cm⁻¹ raised to that, and ideal gases with their full entropy. There's no tunnelling, and equivalent paths count once. Diffusion and a molecule's landing in its adsorbed state are assumed to have no barrier. An atom joins or leaves a solid, with no barrier, as a bare adatom. On a flat face a lone one usually lies well above the solid, so the last ligand may leave more easily at a real step or island. A metal atom can also do so with one of the face's O, as at a kink, and in a further run with one halogen. Either can give etching, which may or may not be real. Where DFT's layers of a compound film's own elements, or of Al or Zn, gather into islands, atoms also pass straight between those and the solids, which can speed etching as well as growth, though a step's values are a lone adatom's. Other atoms first have to leave theirs.", "simulation": "Our own mean-field rate equations, with 15 sites a nm² and nothing fitted to measurements, ran from the clean face for up to 100 cycles. Residues can go on building up for thousands, so even a growth that isn't marked as still changing may later fall, or stop. By-products never return, one with a metal, Si or B but no C or H leaves no faster than its vapour pressure in that functional allows (where it isn't also a reactant, and the calculated solids and 100 Pa of O2 can make it up; RPBE's is often many powers of ten above the others', and can give false etching), and the face keeps its structure. In a cycle, residues stay on top and block the face, and a solid that their chemical potentials favour is only noted. The precursor was also run by itself, on the steps that all its cycles on this face share, and once more with its metal's carbides, nitrides, oxides and phosphides free to grow and one atomic layer of the film within reach. Any carbon of its own can also become graphite, with no barrier, in a third such run, and in no other. In those three its own O, and its N except on a nitride, are crowded as its other fragments are. No other solid has a surface of its own, so the model can miss the growth of an oxide that ends a real window. The cycles ended sooner only where they repeated exactly, or were very slow to integrate. Any others are marked as still changing if their deposit varied by over 5% plus 0.005 atoms a nm² in the last 30, unless they swing. A swing's mean can depend on the time steps. The metal and each calculated compound of the film's two elements can grow, with no barrier to nucleation or to mixing, though a bare metal atom reaches a compound only through its pure solid, and one atomic layer of the earlier film can react in each cycle, or in the whole of a reactant's run by itself. Many windows rest on that depth. Si or B that nothing takes up stays adsorbed, so its dose limits itself by assumption. Bare foreign adatoms that are under 1e-20 a site name no solid, unless the face also holds islands of them, or bare carbon chains.", "crowding": "A fragment's binding weakens as in DFT's layers of it, or of one with the same two or more atoms other than H, and steeply beyond the densest, which a small cell can make too sharp for a large ligand. Any other, and NH3, is raised by the layer's spreading pressure times its van der Waals footprint, and if it's volatile by at most its binding. Any attraction in DFT's layers is left out, unless single atoms gather into islands. A gas with a calculated vapour pressure counts as volatile above 1e-4 Pa, a sharp switch that can itself start or stop the growth. Only this cycle's own layers lend their curves, so another cycle on this face may crowd the same fragment differently. A molecule that may lie on top of the layer takes almost no room, so one that evaporates slowly can pile up past a layer. A metal complex's saddle is raised as its reactants are, and any other by the mean of its two sides. There are no hydrogen bonds between unlike species, so NH3 and H2O are hindered too much. In 5678 of our rev-vdW-DF2 calculations of a fragment or a saddle in a layer of another, made after this rule was chosen, the mean rise was 0.52 eV, and 0.80 eV by this rule, whose mean error was 0.50 eV (77% of the rises' mean size). 40% of those layers were of O, CO, Cl or F, and 75% on pure metals. A full layer can jam, since a step's products need their whole size in it, which can give a false lack of growth. Growth can be very sensitive to those sizes: making one residue 7% smaller cut one cycle's a hundredfold, and giving fragments that differ only in H their own sizes, in place of one, moved some onsets by over 200 K, in several functionals alike. The model also assumes that H crowds only H, that bare metal atoms crowd only each other, that a co-reactant's own O, N, halogen, Si, B, Al or Zn species crowd only each other (but for O beside a halide or oxide precursor), and that all the rest crowd each other. In DFT's layers those groups do crowd each other. The assumption stands in for a real layer's defects and for reactions on top of it, so the groups' amounts can add up to more than a real face holds. One further run has a single group. Where a layer was calculated in two cells, and its lone fragment binds more strongly in the wider one than in the narrower, that gain is left out, as is any smaller repulsion."}, "checks_against_measurements": ["This model missed our pass mark against published processes (70% of each outcome right, and temperatures within 50 K, better than guessing their median and 75% in order). So did an earlier version, whose cases guided its changes. It ran at its own doses, on flat faces, and is fitted to no case, but wasn't built blind to any. Growth counted, self-limited or not, at any temperature that the paper tried, unless one foreign solid stayed favoured. The figures are rev-vdW-DF2's. Its new cases are too few for a pass. Of 6 processes that grew the metal, it grew it in 3, but all of those are just old cases with one more dose. In 6 that grew an oxide or a nitride, it grew no metal, but nothing else either. For 7 precursors, its temperatures of decomposition were a mean 219 K from the published ones (42% of the absolute temperature; +162 K with its sign), or 120 K (23%; +40 K) if their carbon can become graphite, against 85 K for guessing their median. Many of the published ones are only upper bounds, and one is disputed. On the old cases, which are no test of the changes, it grew the metal in 19 of the 24 that did (RPBE in 4, and rev-vdW-DF2 in 2 if every adsorbate crowds every other), and wrongly in 3 of the 11 that didn't. It was off by 78 K (16%; +58 K) in 18 lowest reported temperatures of growth, against 47 K for guessing, and by 267 K (50%; +255 K) in 8 of decomposition, or 126 K (24%; +37 K) with graphite, against 86 K. Temperatures outside 50 to 650 °C count as those ends, and without graphite 9 of the 15 precursors didn't decompose below 650 °C. Most of the processes that grew the metal burn the ligands of Ru, Rh or Ir, and none confirms the model's growth from a chloride, or of a silicide or an aluminide.", "The model also missed our pass mark on published processes for Co, Cu, Ni, Pt, W and four nitrides, with no silicide or aluminide among them. They were listed beforehand, but the model was then changed after runs on closely related cycles, and a few weren't calculated. In rev-vdW-DF2 it grew the metal in 13 of 15 that did (7 if every adsorbate crowds every other, and 4 in RPBE), though two of those were only a Cu precursor's own decomposition. The count stayed at 13 until more of nitrogen's steps were added, which made it 14, but that came after these results had been seen, so the gain is no test. It grew the metal in just 2 of 12 more that had been set aside as poorer tests. It grew a conducting nitride in 2 of 10 that did, and only from 450 °C. Of 28 that gave an oxide, another nitride or nothing, it wrongly grew the conductor in 11 (4 with that crowding), and nothing in 14. With O₂ or O₃ as the only co-reactant, all 12 processes of Co, Cu, Ni and W really gave oxides, but it gave the metal in 7. It was off by a mean 122 K (23% of the absolute temperature; +89 K with its sign) in 11 lowest reported temperatures of growth, most of all on the nitrides, against 79 K for guessing their median. In 11 temperatures of decomposition, many only bounds and none on Cu or Ni, it was off by 264 K (51%; +264 K), or 135 K (26%; +84 K) with graphite, against 66 K. Those figures count as 650 °C the 2 that didn't grow below that, and the 7 that didn't decompose (1 with graphite).", "Against the tabulated enthalpies of 26 whole reactions of 12 precursors (halides, carbonyls and RuO₄), for each molecule of precursor, the mean absolute error was 1.57 eV (47% of the mean size) in rev-vdW-DF2, 1.59 (47%) in r²SCAN+rVV10, 1.94 (57%) in optB88-vdW and 1.76 (52%) in RPBE. Every one was too far uphill in every method, so the methods' spread doesn't show this error. VASP repeated three of them in all but RPBE, and was a further 0.05 to 0.36 eV uphill (2% to 13% of the error). In rev-vdW-DF2, 93 differences between them of over 0.3 eV (5.1 on average) were 15% off, and 95% had the right sign. So rev-vdW-DF2 missed our pass mark (0.5 eV and 15%). For 3 that burn two precursors' ligands, the mean absolute error was 5.53 eV (8.9% of the mean size) in rev-vdW-DF2, 4.46 (7.1%) in r²SCAN+rVV10, 5.67 (9.1%) in optB88-vdW and 4.88 (7.8%) in RPBE. So rev-vdW-DF2 missed our pass mark (the same).", "Against 15 barriers of small molecules on Ru, Rh, Ir and NiAl, derived from measurements (three are those of functionals that match molecular beams, one of them RPBE), the mean absolute error was 0.41 eV (46% of the mean size) in rev-vdW-DF2, 0.50 (55%) in r²SCAN+rVV10, 0.35 (39%) in optB88-vdW and 0.16 (18%) in RPBE. On average rev-vdW-DF2 put the 7 from the gas 0.56 eV (77%) too low, the 5 splittings on the surface 0.29 eV (31%) too low and the 3 recombinations 0.28 eV (22%) too high. In rev-vdW-DF2, 29 differences between them of over 0.2 eV (0.87 on average) were 58% off, and 86% had the right sign. So rev-vdW-DF2 missed our pass mark (0.2 eV and 25%, with differences under 50% off and 85% right in sign). RPBE met it. Trends between faces are barely tested. No measured case had a halogen, a precursor or a large ligand, or was on Mo or a silicide.", "Against 9 binding energies of H, O and small molecules on Ru, Rh and Ir, derived from measurements, the mean absolute error was 0.33 eV (29% of the mean size) in rev-vdW-DF2, 0.49 (43%) in r²SCAN+rVV10, 0.33 (29%) in optB88-vdW and 0.29 (25%) in RPBE. In rev-vdW-DF2, all of them were too strong. RPBE's error is mostly that of NH₃ and two alkanes, which it binds too weakly or not at all. In rev-vdW-DF2, 7 differences between them of over 0.2 eV (0.61 on average) were 25% off, and 100% had the right sign. So rev-vdW-DF2 missed our pass mark (0.2 eV and 25%, with differences under 50% off and 85% right in sign). Trends between faces are barely tested. No measured case had a halogen, a precursor or a large ligand, or was on Mo or a compound."], "this_network": {"fragments": 79, "steps": {"with a saddle": 126, "with no saddle on their lowest proposed path": 3, "with an estimated top": 2, "dropped, since a fragment of theirs falls apart by itself": 1}, "layers": 18}, "how_steps_are_given": "Each functional's list is the reaction energy and the barrier (electronic, in eV), and log10 of the rate constant per second at 200, 300 and 400 °C. All are for the bare face, and count from reactants that lie apart, so crowding changes them. A rate is the constant times each reactant's coverage, and a landing's is for one site at its dose's pressure. The bonds and the prefactor are rev-vdW-DF2's, and the prefactor goes with the electronic barrier at 300 °C. The lists of fastest steps rank only scissions, chosen transfers and desorption, and not additions or most other reverse steps, which may be faster.", "cycle": {"simulation": "rev-vdW-DF2's at 350 °C", "outcome": "self-limited growth, with solid SiC favoured; the precursor by itself deposits more if its residues can form TiC", "its last cycle's balance for each Ti atom, to two figures, without traces but with side reactions, which an endless supply of gas can make huge": "3.8 Ti(N(CH3)2)2Cl2(g) + 1400 SiH2Cl2(g) → TiSi2(s) + 2.8 TiCl4(g) + 7.5 CH3NCH2(g) + 1400 SiCl2(g) + 0.055 C2H2(g) + 0.12 HCN(g) + 1400 H2(g) + 0.34 HCl(g)", "route": "One closed route along that cycle's net flows, for one unit of TiSi2. Others run beside it, so its net reaction needn't be the balance.", "net": {"reaction": "4 Ti(N(CH3)2)2Cl2(g) + 2 SiH2Cl2(g) → TiSi2(s) + 3 TiCl4(g) + 8 CH3NCH2(g) + 6 H2(g)", "electronic energy, and free energy at 200, 300 and 400 °C with each gas at 1 bar, in eV": {"rev-vdW-DF2": [11.4, 2.99, 1.56, 0.12], "r²SCAN+rVV10": [12.83, 4.42, 3.0, 1.55], "optB88-vdW": [11.84, 3.44, 2.01, 0.57], "RPBE": [9.67, 1.27, -0.16, -1.61]}, "agreement": "The functionals disagree on the sign at 300 °C, where they differ by up to 3.16 eV, or 188% of its mean size.", "by_other_methods": {"about": "Enthalpy at 298 K, partly from measurement. The gases and the solid's free atoms are in each method, in Gaussians, with rev-vdW-DF2's vibrations. The atoms condense by their elements' measured enthalpies of sublimation (CRC Handbook, 2000), and a compound forms from its elements in rev-vdW-DF2. It has no spin–orbit coupling, whose lowering of a heavy atom would put deposition further downhill. No rate or simulation uses it. Against the tabulated enthalpies of 12 reductions of gaseous halides and oxides by H₂, the mean absolute error was 0.46 eV (20% of the mean size) in ωB97M-V, 0.55 (23%) in ωB97M(2) and 0.35 (15%) in CCSD(T). So ωB97M-V missed our pass mark (0.5 eV and 15%). On the 26 reactions by which the slabs' methods were checked, the mean absolute error was 0.72 eV (21% of the mean size) in ωB97M-V, 0.85 (25%) in ωB97M(2) and 0.32 (9.4%) in CCSD(T). On the 3 that burn ligands, the mean absolute error was 1.68 eV (2.7% of the mean size) in ωB97M-V, 1.68 (2.7%) in ωB97M(2) and 0.32 (2.1%) in CCSD(T) (on the 1 that gave a value). No scored case had Rh or Ir.", "enthalpy_at_25_°C_eV": {"CCSD(T)": 10.78, "ωB97M-V": 10.26, "ωB97M(2)": 10.71}}}, "doses": [{"dose": "Ti(N(CH3)2)2Cl2", "sum": "4 Ti(N(CH3)2)2Cl2(g) + 4 Cl* + 2 Si* → TiSi2(s) + 3 TiCl4(g) + 8 CH3NCH2(g) + 4 H2(g)", "steps": [{"step": "Ti(N(CH3)2)2Cl2(g) → Ti(N(CH3)2)2Cl2*", "times": "4", "rev-vdW-DF2": [-1.69, 0.0, 3.7, 3.7, 3.7], "r²SCAN+rVV10": [-1.89, 0.0, 3.7, 3.7, 3.7], "optB88-vdW": [-1.66, 0.0, 3.7, 3.7, 3.7], "RPBE": [0.32, 0.32, -8.6, -7.8, -7.1]}, {"step": "Ti(N(CH3)2)2Cl2* → Ti(N(CH3)2)2Cl* + Cl*", "times": "4", "note": "Its lowest proposed path had no saddle. Any further barrier is the height of a pose on that path over the lowest one.", "rev-vdW-DF2": [-0.4, 10.8, 11.0, 11.2], "r²SCAN+rVV10": [-0.47, 0.03, 11.9, 11.9, 12.0], "optB88-vdW": [-0.37, 10.8, 11.0, 11.2], "RPBE": [-0.34, 0.27, 9.3, 9.8, 10.2], "log10_prefactor": 12.2}, {"step": "Ti(N(CH3)2)2Cl* → Ti(N(CH3)2)Cl* + N(CH3)2*", "times": "4", "rev-vdW-DF2": [-0.55, 0.1, 12.1, 12.3, 12.4], "r²SCAN+rVV10": [-0.56, 0.1, 12.0, 12.2, 12.3], "optB88-vdW": [-0.48, 0.1, 12.0, 12.2, 12.3], "RPBE": [-0.43, 0.02, 12.8, 12.9, 12.9], "bonds_at_the_saddle": "Ti–N 2.88 Å", "log10_prefactor": 13.1}, {"step": "Ti(N(CH3)2)Cl* → TiCl* + N(CH3)2*", "times": "4", "rev-vdW-DF2": [-0.22, 0.29, 10.2, 10.7, 11.1], "r²SCAN+rVV10": [-0.21, 0.31, 9.9, 10.5, 10.9], "optB88-vdW": [-0.2, 0.27, 10.4, 10.9, 11.2], "RPBE": [-0.23, 0.0, 13.0, 13.1, 13.1], "bonds_at_the_saddle": "Ti–N 3.05 Å", "log10_prefactor": 13.3}, {"step": "N(CH3)2* → CH3NCH2* + H*", "times": "8", "rev-vdW-DF2": [0.35, 1.37, -0.1, 2.2, 3.8], "r²SCAN+rVV10": [0.28, 1.45, -0.9, 1.5, 3.2], "optB88-vdW": [0.37, 1.43, -0.6, 1.8, 3.4], "RPBE": [0.43, 1.5, -1.4, 1.1, 2.9], "bonds_at_the_saddle": "C–H 1.55 Å", "log10_prefactor": 14.3}, {"step": "CH3NCH2* → CH3NCH2(g)", "times": "8", "rev-vdW-DF2": [1.69, 1.69, 0.9, 3.8, 5.9], "r²SCAN+rVV10": [1.88, 1.88, -1.1, 2.2, 4.5], "optB88-vdW": [1.67, 1.67, 1.1, 4.0, 6.1], "RPBE": [0.7, 0.7, 11.4, 12.5, 13.1], "log10_prefactor": 18.7}, {"step": "TiCl* → Ti* + Cl*", "rev-vdW-DF2": [0.67, 1.21, -0.9, 1.4, 2.9], "r²SCAN+rVV10": [0.66, 1.35, -2.4, 0.1, 1.9], "optB88-vdW": [0.74, 1.2, -0.8, 1.4, 3.0], "RPBE": [0.89, 1.53, -4.3, -1.5, 0.5], "bonds_at_the_saddle": "Ti–Cl 2.95 Å", "log10_prefactor": 12.0}, {"step": "TiCl* + Cl* → TiCl2*", "times": "3", "rev-vdW-DF2": [0.32, 0.61, 6.3, 7.5, 8.2], "r²SCAN+rVV10": [0.4, 0.54, 7.1, 8.1, 8.8], "optB88-vdW": [0.3, 0.57, 6.8, 7.8, 8.6], "RPBE": [0.35, 0.37, 8.9, 9.6, 10.1], "bonds_at_the_saddle": "Ti–Cl 3.16 Å", "log10_prefactor": 12.8}, {"step": "TiCl2* + Cl* → TiCl3*", "times": "3", "rev-vdW-DF2": [0.18, 0.63, 5.9, 7.1, 7.9], "r²SCAN+rVV10": [0.18, 0.71, 5.0, 6.3, 7.3], "optB88-vdW": [0.02, 0.45, 7.8, 8.6, 9.2], "RPBE": [0.4, 0.49, 7.4, 8.3, 9.0], "bonds_at_the_saddle": "Ti–Cl 3.35 Å", "log10_prefactor": 12.6}, {"step": "TiCl3* + Cl* → TiCl4*", "times": "3", "rev-vdW-DF2": [1.39, 1.39, -0.5, 2.0, 3.7], "r²SCAN+rVV10": [1.55, 1.55, -1.8, 0.9, 2.8], "optB88-vdW": [1.29, 1.31, -0.1, 2.3, 4.0], "RPBE": [0.34, 0.88, 4.5, 6.1, 7.2], "bonds_at_the_saddle": "Ti–Cl 2.37 Å", "log10_prefactor": 14.3}, {"step": "TiCl4* → TiCl4(g)", "times": "3", "rev-vdW-DF2": [0.44, 0.44, 11.6, 12.2, 12.6], "r²SCAN+rVV10": [0.45, 0.45, 11.5, 12.1, 12.5], "optB88-vdW": [0.56, 0.56, 10.3, 11.2, 11.7], "RPBE": [-0.24, 0.0, 13.0, 13.1, 13.1], "log10_prefactor": 16.1}, {"step": "2 H* → H2*", "times": "4", "note": "Its top is the highest of several saddles.", "rev-vdW-DF2": [0.77, 0.95, 3.6, 5.5, 6.8], "r²SCAN+rVV10": [0.99, 1.16, 1.5, 3.7, 5.3], "optB88-vdW": [0.72, 0.92, 4.0, 5.9, 7.1], "RPBE": [0.57, 0.84, 4.9, 6.5, 7.7], "bonds_at_the_saddle": "H–H 0.77 Å", "log10_prefactor": 13.9}, {"step": "H2* → H2(g)", "times": "4", "rev-vdW-DF2": [0.05, 0.05, 11.1, 11.0, 11.0], "r²SCAN+rVV10": [0.04, 0.04, 11.2, 11.1, 11.0], "optB88-vdW": [0.06, 0.06, 11.0, 10.9, 10.9], "RPBE": [-0.01, 0.0, 11.7, 11.5, 11.4], "log10_prefactor": 11.5}, {"step": "Ti* → Ti(s)", "reaction_energy_eV": {"rev-vdW-DF2": 0.47, "r²SCAN+rVV10": 0.6, "optB88-vdW": 0.43, "RPBE": 0.49}}, {"step": "1/2 Ti(s) + Si* → 1/2 TiSi2(s)", "times": "2", "reaction_energy_eV": {"rev-vdW-DF2": -0.81, "r²SCAN+rVV10": -0.82, "optB88-vdW": -0.71, "RPBE": -0.78}}]}, {"dose": "SiH2Cl2", "sum": "2 SiH2Cl2(g) → 2 H2(g) + 4 Cl* + 2 Si*", "steps": [{"step": "SiH2Cl2(g) → SiH2Cl2*", "times": "2", "rev-vdW-DF2": [-0.33, 0.0, 4.9, 4.8, 4.6], "r²SCAN+rVV10": [-0.33, 0.0, 4.9, 4.9, 4.6], "optB88-vdW": [-0.41, 0.0, 4.9, 4.9, 4.8], "RPBE": [0.16, 0.16, 0.0, 0.5, 0.9]}, {"step": "SiH2Cl2* → SiHCl2* + H*", "times": "2", "note": "Its lowest proposed path had no saddle. Any further barrier is the height of a pose on that path over the lowest one.", "rev-vdW-DF2": [-1.03, 0.04, 12.2, 12.4, 12.4], "r²SCAN+rVV10": [-1.17, 0.05, 12.1, 12.2, 12.3], "optB88-vdW": [-0.89, 0.09, 11.7, 11.9, 12.0], "RPBE": [-0.62, 0.23, 10.2, 10.6, 11.0], "log10_prefactor": 12.7}, {"step": "SiHCl2* → SiCl2* + H*", "times": "2", "rev-vdW-DF2": [-0.21, 0.46, 8.7, 9.5, 10.0], "r²SCAN+rVV10": [-0.31, 0.57, 7.6, 8.5, 9.2], "optB88-vdW": [-0.16, 0.48, 8.5, 9.3, 9.9], "RPBE": [-0.25, 0.52, 8.2, 9.0, 9.6], "bonds_at_the_saddle": "Si–H 2.22 Å", "log10_prefactor": 13.6}, {"step": "SiCl2* → SiCl* + Cl*", "times": "2", "rev-vdW-DF2": [-0.72, 0.4, 8.2, 9.0, 9.5], "r²SCAN+rVV10": [-0.73, 0.6, 6.2, 7.3, 8.0], "optB88-vdW": [-0.6, 0.45, 7.7, 8.5, 9.1], "RPBE": [-0.56, 0.66, 5.4, 6.7, 7.5], "bonds_at_the_saddle": "Si–Cl 2.38 Å", "log10_prefactor": 12.5}, {"step": "SiCl* → Cl* + Si*", "times": "2", "rev-vdW-DF2": [-0.18, 0.71, 5.0, 6.3, 7.2], "r²SCAN+rVV10": [-0.22, 0.82, 3.9, 5.4, 6.4], "optB88-vdW": [-0.23, 0.74, 4.7, 6.0, 7.0], "RPBE": [0.05, 0.78, 4.3, 5.7, 6.7], "bonds_at_the_saddle": "Si–Cl 2.57 Å", "log10_prefactor": 12.6}, {"step": "2 H* → H2*", "times": "2", "values": "as above"}, {"step": "H2* → H2(g)", "times": "2", "values": "as above"}]}]}, "competing_reactions": {"fastest_steps_of_each_reactant_and_ligand": {"Ti(N(CH3)2)2Cl2*": [{"step": "Ti(N(CH3)2)2Cl2* → Ti(N(CH3)2)2Cl* + Cl*", "values": "as above"}, {"step": "Ti(N(CH3)2)2Cl2* → Ti(N(CH3)2)Cl2* + N(CH3)2*", "rev-vdW-DF2": [-0.36, 0.43, 8.3, 9.1, 9.7], "r²SCAN+rVV10": [-0.37, 0.46, 7.9, 8.8, 9.4], "optB88-vdW": [-0.39, 0.38, 8.8, 9.5, 10.0], "RPBE": [-0.53, 0.41, 8.5, 9.3, 9.8], "bonds_at_the_saddle": "Ti–N 3.33 Å", "log10_prefactor": 12.9}, {"step": "Ti(N(CH3)2)2Cl2* + Si* → Ti(N(CH3)2)2Cl* + SiCl*", "rev-vdW-DF2": [-0.22, 0.52, 6.4, 7.3, 8.0], "r²SCAN+rVV10": [-0.25, 0.61, 5.5, 6.6, 7.4], "optB88-vdW": [-0.14, 0.58, 5.8, 6.9, 7.6], "RPBE": [-0.39, 0.55, 6.2, 7.2, 7.9], "bonds_at_the_saddle": "Ti–Cl 2.37 Å, Cl–Si 2.78 Å", "log10_prefactor": 12.0}, {"step": "Ti(N(CH3)2)2Cl2* → Ti(N(CH3)2)2Cl2(g)", "rev-vdW-DF2": [1.69, 1.69, 4.0, 6.9, 8.9], "r²SCAN+rVV10": [1.89, 1.89, 1.8, 5.1, 7.4], "optB88-vdW": [1.66, 1.66, 4.2, 7.1, 9.1], "RPBE": [-0.32, 0.0, 13.0, 13.1, 13.1], "log10_prefactor": 21.7}], "SiH2Cl2*": [{"step": "SiH2Cl2* → SiH2Cl2(g)", "rev-vdW-DF2": [0.33, 0.33, 12.7, 13.1, 13.1], "r²SCAN+rVV10": [0.33, 0.33, 12.7, 13.1, 13.1], "optB88-vdW": [0.41, 0.41, 11.8, 12.4, 12.7], "RPBE": [-0.16, 0.0, 13.0, 13.1, 13.1], "log10_prefactor": 15.9}, {"step": "SiH2Cl2* → SiHCl2* + H*", "values": "as above"}, {"step": "SiH2Cl2* → SiH2Cl* + Cl*", "note": "Its top is the highest of several saddles.", "rev-vdW-DF2": [-1.32, 0.3, 8.7, 9.2, 9.5], "r²SCAN+rVV10": [-1.44, 0.41, 7.5, 8.2, 8.7], "optB88-vdW": [-1.19, 0.47, 7.0, 7.8, 8.3], "RPBE": [-0.82, 0.83, 3.1, 4.6, 5.6], "bonds_at_the_saddle": "Cl–Si 2.56 Å", "log10_prefactor": 11.8}], "N(CH3)2*": [{"step": "N(CH3)2* → CH3NCH2* + H*", "values": "as above"}]}, "the_precursor_alone": {"about": "One dose and purge of the precursor on the clean face at 400 °C, in rev-vdW-DF2's simulation.", "gases_given_off_less_taken_up_per_nm2": {"H2(g)": 6.6, "CH3NCH2(g)": 6.5, "Ti(N(CH3)2)2Cl2(g)": -3.8, "TiCl4(g)": 1.6, "TiCl3(g)": 0.18}, "left_on_each_nm2": {"Si*": 3.5, "C*": 2.3, "N*": 1.1, "TiCl*": 0.43}, "one_of_its_routes": "1/2 TiSi2(s) + Ti(N(CH3)2)2Cl2(g) → TiSi(s) + 1/2 TiCl4(g) + 2 CH3NCH2(g) + H2(g)", "steps": [{"step": "Ti(N(CH3)2)2Cl2(g) → Ti(N(CH3)2)2Cl2*", "values": "as above"}, {"step": "Ti(N(CH3)2)2Cl2* → Ti(N(CH3)2)2Cl* + Cl*", "values": "as above"}, {"step": "Ti(N(CH3)2)2Cl* → Ti(N(CH3)2)Cl* + N(CH3)2*", "values": "as above"}, {"step": "Ti(N(CH3)2)Cl* → Ti(N(CH3)2)* + Cl*", "rev-vdW-DF2": [0.22, 0.81, 5.2, 6.7, 7.7], "r²SCAN+rVV10": [0.25, 0.78, 5.6, 7.0, 8.0], "optB88-vdW": [0.25, 0.8, 5.4, 6.8, 7.8], "RPBE": [-0.03, 0.37, 10.0, 10.6, 11.1], "bonds_at_the_saddle": "Ti–Cl 3.12 Å", "log10_prefactor": 13.9}, {"step": "Ti(N(CH3)2)* → Ti(CH3NCH2)* + H*", "rev-vdW-DF2": [0.18, 0.99, 3.2, 4.8, 5.9], "r²SCAN+rVV10": [0.11, 1.05, 2.6, 4.3, 5.5], "optB88-vdW": [0.24, 1.05, 2.6, 4.3, 5.5], "RPBE": [0.33, 1.19, 1.1, 3.1, 4.5], "bonds_at_the_saddle": "C–H 1.79 Å", "log10_prefactor": 13.5}, {"step": "Ti(CH3NCH2)* → Ti* + CH3NCH2*", "rev-vdW-DF2": [0.4, 1.19, -0.5, 1.7, 3.2], "r²SCAN+rVV10": [0.37, 1.26, -1.2, 1.1, 2.8], "optB88-vdW": [0.44, 1.19, -0.5, 1.7, 3.2], "RPBE": [0.78, 1.58, -4.7, -1.7, 0.3], "bonds_at_the_saddle": "Ti–N 2.53 Å", "log10_prefactor": 12.2}, {"step": "N(CH3)2* → CH3NCH2* + H*", "values": "as above"}, {"step": "CH3NCH2* → CH3NCH2(g)", "times": "2", "values": "as above"}, {"step": "Ti* + Cl* → TiCl*", "times": "1/2", "rev-vdW-DF2": [-0.67, 0.54, 7.0, 8.0, 8.7], "r²SCAN+rVV10": [-0.66, 0.69, 5.4, 6.7, 7.6], "optB88-vdW": [-0.74, 0.46, 7.9, 8.7, 9.3], "RPBE": [-0.89, 0.64, 5.9, 7.1, 7.9], "bonds_at_the_saddle": "Ti–Cl 2.95 Å", "log10_prefactor": 12.8}, {"step": "TiCl* + Cl* → TiCl2*", "times": "1/2", "values": "as above"}, {"step": "TiCl2* + Cl* → TiCl3*", "times": "1/2", "values": "as above"}, {"step": "TiCl3* + Cl* → TiCl4*", "times": "1/2", "values": "as above"}, {"step": "TiCl4* → TiCl4(g)", "times": "1/2", "values": "as above"}, {"step": "2 H* → H2*", "values": "as above"}, {"step": "H2* → H2(g)", "values": "as above"}, {"step": "Ti* → Ti(s)", "times": "1/2", "values": "as above"}, {"step": "TiSi2(s) → TiSi(s) + Si*", "reaction_energy_eV": {"rev-vdW-DF2": 0.1, "r²SCAN+rVV10": 0.0, "optB88-vdW": -0.03, "RPBE": 0.07}}, {"step": "1/2 Ti(s) + Si* → 1/2 TiSi2(s)", "values": "as above"}]}, "by_thermodynamics": {"about": "Each reactant's most favourable overall reaction by itself or with the film, whatever its rate, among the calculated solids and this network's gases, by rev-vdW-DF2's free energy at 300 °C.", "Ti(N(CH3)2)2Cl2": {"reaction": "11/6 TiSi2(s) + Ti(N(CH3)2)2Cl2(g) → 11/3 SiC(s) + 1/3 TiC(s) + 2 TiN(s) + 1/2 TiCl4(g) + 6 H2(g)", "electronic energy, and free energy at 200, 300 and 400 °C with each gas at 1 bar, in eV": {"rev-vdW-DF2": [-4.0, -7.86, -8.39, -8.93], "r²SCAN+rVV10": [-4.29, -8.15, -8.68, -9.22], "optB88-vdW": [-4.66, -8.53, -9.05, -9.59], "RPBE": [-1.67, -5.54, -6.07, -6.61]}, "agreement": "The functionals agree on the sign at 300 °C, where they differ by up to 2.98 eV, or 37% of its mean size."}, "SiH2Cl2": {"reaction": "1/2 TiSi2(s) + SiH2Cl2(g) → 2 Si(s) + 1/2 TiCl4(g) + H2(g)", "electronic energy, and free energy at 200, 300 and 400 °C with each gas at 1 bar, in eV": {"rev-vdW-DF2": [-0.24, -0.46, -0.5, -0.54], "r²SCAN+rVV10": [-0.2, -0.42, -0.46, -0.5], "optB88-vdW": [-0.43, -0.65, -0.69, -0.73], "RPBE": [-0.35, -0.39, -0.43]}}}, "decomposition_in_the_gas": {"method": "Single points in Gaussian bases in our DFT code, on PBE0-D3(BJ) structures, for the single steps that a search with the learned potential OrbMol-v2 found likeliest. Saddles have transition-state theory's rates, and bonds that break without one a ceiling, from rejoining at every collision. The rates are for 10 Pa of the vapour in 100 Pa of N2, and are forward ones alone, so less is lost where the products rejoin. Surfaces, chains and routes of several steps aren't counted, and can be far faster. Against 5 measured rates of silanes' and aluminium alkyls' eliminations at high pressure, the rates were off by a mean factor of 18.1 in ωB97M-V, 19.8 in PBE0-D3(BJ) and 86.0 in r²SCAN-D4. As free-energy barriers, in ωB97M-V, 8 differences between them of over 0.2 eV (0.68 on average) were 29% off, and 100% had the right sign. So ωB97M-V missed our pass mark (tenfold, with differences under 50% off and 85% right in sign). No transition metal's rate was checked, nor the slowing at low pressure. These rates aren't in the simulation.", "Ti(N(CH3)2)2Cl2": {"fastest_at_400_°C": "Ti(N(CH3)2)2Cl2 → Ti(CH3NCH2)Cl2 + HN(CH3)2", "log10 of the calculated channels' forward rate per second at 200, 300 and 400 °C": {"ωB97M-V": [-5.5, -2.4, -0.1], "PBE0-D3(BJ)": [-4.7, -1.2, 0.9], "r²SCAN-D4": [-6.1, -1.7, 0.5], "ωB97M(2)": [-5.4, -2.3, -0.1], "CCSD(T)": [-5.7, -2.2, 0.0]}}, "SiH2Cl2": {"fastest_at_400_°C": "SiH2Cl2 → SiHCl + HCl", "log10 of the calculated channels' forward rate per second at 200, 300 and 400 °C": {"ωB97M-V": [-18.9, -13.3, -9.4], "PBE0-D3(BJ)": [-17.4, -12.1, -8.4], "r²SCAN-D4": [-18.2, -12.7, -8.9], "ωB97M(2)": [-19.7, -14.0, -10.0], "CCSD(T)": [-19.3, -13.6, -9.7]}}}}, "simulated_growth": {"about": "Simulated every 25 °C. Growth is the metal's atoms a nm² in the last cycle, and counts from 0.15. It's unlimited, as in chemical vapour deposition, if it's over 30 or if a dose of the precursor by itself still deposits over a quarter as much after 200 to 1,900 s of it, on the shared steps, which lack any traps or routes that this cycle's add. That deposit may then still be changing, by tenfold or more. What one reactant deposits otherwise is named at about that share, and etching is a net loss of the metal. Such rates assume an endless supply of gas. Self-limited growth needn't be saturated, since the cycle may clear the residues that stop a reactant by itself. A window is where growth is self-limited, the metal's share of the deposit is within 9 at.% of the film's, the precursor doesn't go on depositing with its residues, and no foreign solid is named. One is named only if it's favoured at the end of every dose (in unlimited growth, of the precursor's), among the elements and the incomplete set of compounds, nearly all binary, that were calculated. The face also has to hold over one atom a nm² of each of its foreign elements, even if only in whole ligands, so a solid may be favoured within a window too. Of several, the one that gains most for each of its atoms is named, though another may be more stable. All four functionals put every checked deposition from a halide, a carbonyl or RuO4 too far uphill, by about half of its enthalpy's mean size, so a lack of growth, or etching, may be false even where they agree.", "doubt": "Any metal from the precursor by itself grows at this compound face's rates, though it would soon cover the face, so such growth may be false. The precursor's carbon has no sink in the model's main runs, so any that stays shuts the face, and limits the growth by assumption. A lack of deposition by the precursor alone, or a window's upper end, is therefore no sign that it's stable. In the other limit, if its carbon can also become graphite with no barrier, which may be too easy, the precursor alone first goes on depositing at 175 °C in rev-vdW-DF2. Only bare C atoms and chains become graphite, so any other fragments can jam the face, and delay that by over 100 K. ", "rev-vdW-DF2": {"outcomes": {"50 to 100 °C": "no growth of TiSi2, with solid Si3N4 favoured", "125 to 200 °C": "no growth of TiSi2, with solid C favoured", "225 to 250 °C": "no growth of TiSi2, with solid Si3N4 favoured", "275 °C": "no growth of TiSi2, with solid Si3N4 favoured; the precursor by itself deposits more if its residues can form TiC", "300 °C": "no growth of TiSi2, with solid SiC favoured; the precursor by itself deposits more if its residues can form TiC", "325 °C": "self-limited growth, with solid C favoured; the precursor by itself deposits more if its residues can form TiC", "350 to 375 °C": "self-limited growth, with solid SiC favoured; the precursor by itself deposits more if its residues can form TiC", "400 to 650 °C": "no growth of TiSi2, with solid SiC favoured; the precursor by itself deposits more if its residues can form TiC"}, "°C": [100, 150, 200, 250, 300, 350, 400], "Ti in a cycle": [0, 0, 0, 0, 0.12, 0.27, 0.15], "Si in a cycle": [0, 0, 0, 0, 0.24, 0.55, 0.29], "Ti from the precursor alone, with no sink for its carbon": [0, 0.03, 0.018, 0.011, 0.006, 0.0079, 0.0077], "the same if its residues can form solids": [0, 0.03, 0.015, 0.06, 0.38, 4.2, 14], "Ti from the precursor alone, if its residues can form solids, and its carbon graphite, with no barrier": [0, 0.057, 0.075, 0.14, 0.98, 10, 40], "still_changing_in_the_last_cycle": "300 and 425 to 475 °C", "earlier_cycles_that_did_grow_where_the_last_doesn't,_if_ten_or_more": {"400 °C": 70}, "C left in broken ligands by its first dose": [8.8, 7.8, 6.6, 4.4, 2.3, 2.3, 2.3], "at_300_°C_where_the_cycles_give_no_growth": {"left_on_each_nm2": {"Si*": 4.1, "C*": 3.1, "SiN(CH3)2*": 3.0, "N*": 0.46}, "most_limiting_step": "N(CH3)2* → CH3NCH2* + H*, in the dose and purge of Ti(N(CH3)2)2Cl2. Its barrier on the bare face is 1.37 eV. Made ten times faster both ways, it raises the growth a few cycles later from 0.13 to 0.63, the most of 25 tried that pile up no residue. Over the last 20 of 200 more cycles the mean growth is 0.61 with that haste, and 0.058 without."}}, "r²SCAN+rVV10": {"outcomes": {"50 °C": "no growth of TiSi2, with solid TiN favoured", "75 to 150 °C": "no growth of TiSi2, with solid Si3N4 favoured", "175 to 200 °C": "no growth of TiSi2, with solid C favoured", "225 to 300 °C": "no growth of TiSi2, with solid Si3N4 favoured", "325 to 350 °C": "no growth of TiSi2, with solid Si3N4 favoured; the precursor by itself deposits more if its residues can form TiC", "375 to 525 °C": "self-limited growth, with solid SiC favoured; the precursor by itself deposits more if its residues can form TiC", "550 to 650 °C": "no growth of TiSi2, with solid SiC favoured; the precursor by itself deposits more if its residues can form TiC"}, "°C": [100, 150, 200, 250, 300, 350, 400], "Ti in a cycle": [0, 0, 0, 0, 0.012, 0.043, 0.63], "Si in a cycle": [0, 0, 0, 0, 0.023, 0.085, 1.3], "Ti from the precursor alone, with no sink for its carbon": [0, 0, 0.025, 0, 0, 0, 0.0097], "the same if its residues can form solids": [0, 0, 0.025, 0.043, 0.12, 0.56, 4.9], "Ti from the precursor alone, if its residues can form solids, and its carbon graphite, with no barrier": [0, 0, 0.074, 0, 0.36, 2.1, 12], "still_changing_in_the_last_cycle": "300 and 525 to 600 °C", "C left in broken ligands by its first dose": [5.7, 9.2, 8.6, 5.2, 2.6, 2.3, 2.3], "at_350_°C_where_the_cycles_give_no_growth": {"left_on_each_nm2": {"Si*": 14, "C*": 3.0, "N*": 1.4, "Cl*": 0.17}}}, "optB88-vdW": {"outcomes": {"50 to 100 °C": "no growth of TiSi2, with solid Si3N4 favoured", "125 to 175 °C": "no growth of TiSi2, with solid C favoured", "200 to 250 °C": "no growth of TiSi2, with solid Si3N4 favoured", "275 to 425 °C": "no growth of TiSi2, with solid Si3N4 favoured; the precursor by itself deposits more if its residues can form TiC", "450 °C": "no growth of TiSi2, with solid SiC favoured; the precursor by itself deposits more if its residues can form TiC", "475 to 500 °C": "self-limited growth, with solid SiC favoured; the precursor by itself deposits more if its residues can form TiC", "525 to 650 °C": "no growth of TiSi2, with solid SiC favoured; the precursor by itself deposits more if its residues can form TiC"}, "°C": [100, 150, 200, 250, 300, 350, 400], "Ti in a cycle": [0, 0, 0, 0, 0.035, 0.11, 0.11], "Si in a cycle": [0, 0, 0, 0.0063, 0.07, 0.22, 0.21], "Ti from the precursor alone, with no sink for its carbon": [0, 0.02, 0.015, 0, 0.023, 0.02, 0.011], "the same if its residues can form solids": [0, 0.024, 0.022, 0.051, 0.93, 4.8, 22], "Ti from the precursor alone, if its residues can form solids, and its carbon graphite, with no barrier": [0, 0.027, 0.014, 0.15, 2.1, 12, 57], "still_changing_in_the_last_cycle": "275 to 300 and 475 to 575 °C", "earlier_cycles_that_did_grow_where_the_last_doesn't,_if_ten_or_more": {"350 °C": 16, "375 °C": 13, "400 °C": 12}, "C left in broken ligands by its first dose": [6.9, 7.3, 5.6, 5.2, 2.4, 2.3, 2.3], "at_400_°C_where_the_cycles_give_no_growth": {"left_on_each_nm2": {"Si*": 14, "C*": 2.7, "N*": 1.2}, "most_limiting_step": "Ti(N(CH3)2)2Cl2* → Ti(N(CH3)2)2Cl* + Cl*, in the dose and purge of Ti(N(CH3)2)2Cl2. Its barrier on the bare face is 0.13 eV. Made ten times faster both ways, it raises the growth a few cycles later from 0.1 to 0.41, the most of 19 tried that pile up no residue. Over the last 20 of 200 more cycles the mean growth is 0.42 with that haste, and 0.1 without."}}, "RPBE": {"outcomes": {"50 to 650 °C": "no growth of TiSi2"}, "°C": [100, 150, 200, 250, 300, 350, 400], "Ti in a cycle": [0, 0, 0, 0, 0, 0, 0], "Si in a cycle": [0, 0, 0, 0, 0, 0, 0], "Ti from the precursor alone, with no sink for its carbon": [0, 0, 0, 0, 0, 0, 0], "Ti from the precursor alone, if its residues can form solids, and its carbon graphite, with no barrier": [0, 0, 0, 0, 0, 0, 0], "C left in broken ligands by its first dose": [0, 0, 0, 0, 0, 0, 0], "at_400_°C_where_the_cycles_give_no_growth": {"left_on_each_nm2": {"Si*": 3.8}}}, "rev-vdW-DF2, if every adsorbate crowds every other": {"50 to 100 °C": "no growth of TiSi2, with solid TiN favoured", "125 to 175 °C": "no growth of TiSi2, with solid Si3N4 favoured", "200 to 250 °C": "no growth of TiSi2, with solid TiN favoured", "275 to 300 °C": "no growth of TiSi2, with solid Si3N4 favoured", "325 to 400 °C": "no growth of TiSi2, with solid SiC favoured", "425 to 500 °C": "no growth of TiSi2", "525 to 650 °C": "no growth of TiSi2; the precursor by itself deposits more if its residues can form TiC"}, "rev-vdW-DF2, if a metal atom can join or leave the film with one halogen, as at a kink": {"50 to 100 °C": "no growth of TiSi2, with solid Si3N4 favoured", "125 to 200 °C": "no growth of TiSi2, with solid C favoured", "225 to 250 °C": "no growth of TiSi2, with solid Si3N4 favoured", "275 to 300 °C": "no growth of TiSi2, with solid Si3N4 favoured; the precursor by itself deposits more if its residues can form TiC", "325 to 450 °C": "self-limited growth, with solid SiC favoured; the precursor by itself deposits more if its residues can form TiC", "475 to 650 °C": "no growth of TiSi2, with solid SiC favoured; the precursor by itself deposits more if its residues can form TiC"}}, "one_simulated_cycle": {"about": "Cycle 76 of rev-vdW-DF2's simulation at 350 °C, on each nm². Only the largest amounts are given.", "doses": [{"dose": "Ti(N(CH3)2)2Cl2", "gases_given_off_less_taken_up": {"CH3NCH2(g)": 1.5, "Ti(N(CH3)2)2Cl2(g)": -1.0, "H2(g)": 0.79, "TiCl4(g)": 0.5, "SiCl2(g)": 0.067}, "left_after_its_purge": {"Si*": 7.4, "C*": 3.6, "SiN(CH3)2*": 1.4, "Cl*": 0.1}, "change_in_solids": {"TiSi2(s)": 0.53}}, {"dose": "SiH2Cl2", "gases_given_off_less_taken_up": {"H2(g)": 380, "SiH2Cl2(g)": -380, "SiCl2(g)": 380, "CH3NCH2(g)": 0.58, "TiCl4(g)": 0.27, "HCl(g)": 0.094, "HCN(g)": 0.032}, "left_after_its_purge": {"Si*": 9.1, "C*": 3.5, "SiN(CH3)2*": 0.81, "Cl*": 0.17}, "change_in_solids": {"TiSi2(s)": -0.26}}]}, "simulated_window_up_to_400_°C": {"rev-vdW-DF2": "none", "r²SCAN+rVV10": "none", "optB88-vdW": "none", "RPBE": "none", "agreement": "No functional has one.", "rev-vdW-DF2, if every adsorbate crowds every other": "none", "rev-vdW-DF2, if a metal atom can join or leave the film with one halogen, as at a kink": "none", "self-limited growth, without the window's other conditions": {"rev-vdW-DF2": "325 to 375 °C", "r²SCAN+rVV10": "375 to 400 °C", "optB88-vdW": "none", "RPBE": "none"}}}